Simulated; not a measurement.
{"formula": "TaFe2", "space_group": "P6_3/mmc", "property": "orbital make-up of the electronic states", "method": {"name": "r²SCAN, with Löwdin's projections of the states", "program": "our DFT code", "known_error": "In our tests on 61 crystals, our DFT code and VASP agreed within 0.05 eV on a centre and 1 point on a share nine times in ten, but another choice of orbitals often changes a share by 10 to 60% of itself, and typically moves a centre by 0.1 eV, or by 0.3 for an early metal's d and 0.7 for a metal's p."}, "notes": ["Our DFT code projects the states on free atoms' orbitals, made orthogonal by Löwdin's method, and our own script averages over energy, so counts and shares are approximate.", "A shell's centre is the mean energy of the middle 80% of its filled states, over all its element's atoms, and its marks are the means around their 10% and 90% points. Its count includes its share of the bonds, so a formally empty shell has one too.", "Energies are from the Fermi level, and states are counted down to −12 eV, or −17 for Ta 5d. A shell may have gaps between its marks, so its centre is a mean and needn't be a level. Weight in a distant band can pull a mark far out, and the centre too.", "Densities of states are of both spins, and are converged to about 5%, except beside narrow peaks and in dips. Those at the Fermi level are averaged over about 0.1 eV, so beside a steep edge they take in its tail.", "The rest of the states lies in shells that aren't named, such as most elements' outer s, or in no orbital, as between the atoms. Most metals' empty p shells aren't projected on, so their neighbours' counts and shares take in part of that weight.", "These states are calculated without spin–orbit coupling, which would split Ta 5d.", "The remaining notes are on the crystal's structure and ground state.", "r²SCAN can give a metal moments that are too large, or that the real one lacks, and can choose the wrong order."], "structure": {"cell": {"a": 4.863, "c": 7.908}, "sites": [["Ta", "4f", "1/3", "2/3", 0.0577], ["Fe", "2a", 0, 0, 0], ["Fe", "6h", 0.8307, 0.6614, 0.25]], "relaxed_in": "r²SCAN", "starting_structure": "a calculated one from the Materials Project"}, "values": {"filled_shells": {"Ta 5d": {"electrons_per_atom": 4.1, "centre_eV": -2.54, "lower_mark_eV": -4.9, "upper_mark_eV": -0.5}, "Fe 3d": {"electrons_per_atom": 6.7, "centre_eV": -2.74, "lower_mark_eV": -4.7, "upper_mark_eV": -1.1}}, "states_at_the_fermi_level_per_eV_per_atom": 0.84, "mean_states_per_eV_per_atom_in_ranges_from_the_fermi_level": {"−1.5 to 0 eV": 0.97, "−0.3 to 0 eV": 0.82, "0 to 0.3 eV": 0.95, "0 to 1.5 eV": 0.96}, "shares_at_the_fermi_level_percent": {"Ta 5d": 46, "Fe 3d": 44, "the rest": 10}, "states_at_the_fermi_level_per_eV_per_atom_of_its_element": {"Ta 5d": 1.16, "Fe 3d": 0.56}}, "ground_state": {"method": "r²SCAN", "program": "our DFT code", "energy_above_hull_meV_per_atom": 0, "magnetic_order": "ferromagnetic"}, "notes_on_the_results": {"notes": ["Within 1.5 eV of the Fermi level the density of states, per eV and atom and averaged over about 0.1 eV, is highest (2.07) at −1.45 eV. It stays above half of that from −2.58 to −1.07 eV. Within 1.5 eV of the Fermi level it is lowest (0.56) at −0.75 eV."]}, "run_times": {"this_property": ["Our DFT code, r²SCAN single point with density of states (12 atoms, 405 k-points, 2,304-point k-mesh for the density of states, spin-polarised): 43 s on 16 vCPUs (AMD EPYC)."]}}